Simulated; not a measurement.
{"series": "HCHO* → HCO* + H* on Ru(0001)", "what_changes": "the layer that covers the face", "about": "These values are gathered from the members' own records, and the series may have further members that aren't given here. A pair of members is compared in the methods that have both. The methods disagree on it if two put it in opposite orders, each by more than any stated margin, and it's otherwise too close to tell if one is within that margin. Signs are counted likewise. A percentage is null where the mean size is within the margin. Agreement between methods doesn't show that they're right.", "quantities": [{"quantity": "the top above the free molecule, in eV", "methods_and_checks": ["Plane-wave PAW DFT. rev-vdW-DF2 made the structures and vibrations, from starts that learned potentials proposed, and r²SCAN+rVV10, optB88-vdW and RPBE are single points on those structures. optB88-vdW is close kin to rev-vdW-DF2, so their agreement shows little. RPBE has no dispersion, so it binds large fragments too weakly, to the slab and to each other. A star marks what is adsorbed. Energies are electronic, with no zero-point energy unless they say so. PET-MAD ran with D3 dispersion. A covered cell keeps its whole layer, and no barrier to getting through that is counted. Against 15 barriers of small molecules on Ru, Rh, Ir and NiAl, derived from measurements (three are those of functionals that match molecular beams, one of them RPBE), the mean absolute error was 0.41 eV (46% of the mean size) in rev-vdW-DF2, 0.50 (55%) in r²SCAN+rVV10, 0.35 (39%) in optB88-vdW and 0.16 (18%) in RPBE. On average rev-vdW-DF2 put the 7 from the gas 0.56 eV (77%) too low, the 5 splittings on the surface 0.29 eV (31%) too low and the 3 recombinations 0.28 eV (22%) too high. In rev-vdW-DF2, 29 differences between them of over 0.2 eV (0.87 on average) were 58% off, and 86% had the right sign. So rev-vdW-DF2 missed our pass mark (0.2 eV and 25%, with differences under 50% off and 85% right in sign). RPBE met it. Trends between faces are barely tested. No measured case had a halogen, a precursor or a large ligand, or was on Mo or a silicide. That check is of clean faces. Among spectators only two values were checked, water's binding among O on Ru and CO's barrier to burning among O on Rh (with 0.44 of a layer, against the measured 0.5), and the mean absolute error was 0.18 eV (20% of the mean size) in rev-vdW-DF2, 0.33 (37%) in r²SCAN+rVV10, 0.18 (21%) in optB88-vdW and 0.27 (30%) in RPBE. These are too few for a pass."], "members": [{"member": "none", "rev-vdW-DF2": -1.27, "r²SCAN+rVV10": -1.51, "optB88-vdW": -1.15, "RPBE": -0.45}, {"member": "cymene*, 1 in the cell, or 0.6 a nm² (cymene is p-cymene, C10H14)", "note": "Its own record lists doubts.", "rev-vdW-DF2": -1.33, "r²SCAN+rVV10": -1.57, "optB88-vdW": -1.24, "RPBE": -0.4}, {"member": "PhEt*, 2 in the cell, or 1.3 a nm² (PhEt is ethylbenzene, C8H10)", "note": "Its own record lists doubts.", "rev-vdW-DF2": -1.32, "r²SCAN+rVV10": -1.55, "optB88-vdW": -1.28, "RPBE": -0.43}, {"member": "cod*, 2 in the cell, or 1.3 a nm² (cod is 1,5-cyclooctadiene, C8H12)", "note": "Its own record lists doubts.", "rev-vdW-DF2": -1.19, "r²SCAN+rVV10": -1.39, "optB88-vdW": -1.04, "RPBE": -0.37}, {"member": "dmbd*, 2 in the cell, or 1.3 a nm² (dmbd is 2,3-dimethylbutadiene, C6H10)", "note": "Its own record lists doubts.", "rev-vdW-DF2": -1.31, "r²SCAN+rVV10": -1.55, "optB88-vdW": -1.22, "RPBE": -0.38}, {"member": "dmpd*, 2 in the cell, or 1.3 a nm² (dmpd is 2,4-dimethylpentadienyl, C7H11)", "note": "Its own record lists doubts.", "rev-vdW-DF2": -1.18, "r²SCAN+rVV10": -1.41, "optB88-vdW": -1.07, "RPBE": -0.35}, {"member": "hfac*, 2 in the cell, or 1.3 a nm² (hfac is hexafluoroacetylacetonate, C5HO2F6)", "note": "Its own record lists doubts.", "rev-vdW-DF2": -1.33, "r²SCAN+rVV10": -1.56, "optB88-vdW": -1.23, "RPBE": -0.46}, {"member": "(Cp)*, 3 in the cell, or 1.9 a nm² (Cp is cyclopentadienyl, C5H5)", "note": "Its own record lists doubts.", "rev-vdW-DF2": -1.26, "r²SCAN+rVV10": -1.49, "optB88-vdW": -1.18, "RPBE": -0.37}, {"member": "(EtCp)*, 3 in the cell, or 1.9 a nm² (EtCp is ethylcyclopentadienyl, C7H9)", "note": "Its own record lists doubts.", "rev-vdW-DF2": -1.29, "r²SCAN+rVV10": -1.52, "optB88-vdW": -1.22, "RPBE": -0.13}, {"member": "(MeCp)*, 3 in the cell, or 1.9 a nm² (MeCp is methylcyclopentadienyl, C6H7)", "note": "Its own record lists doubts.", "rev-vdW-DF2": -1.3, "r²SCAN+rVV10": -1.52, "optB88-vdW": -1.22, "RPBE": -0.47}, {"member": "chd*, 3 in the cell, or 1.9 a nm² (chd is 1,3-cyclohexadiene, C6H8)", "note": "Its own record lists doubts.", "rev-vdW-DF2": -1.36, "r²SCAN+rVV10": -1.54, "optB88-vdW": -1.3, "RPBE": -0.46}, {"member": "CH2CHCHCH2*, 2 in the cell, or 2.0 a nm²", "note": "Its own record lists doubts.", "rev-vdW-DF2": -1.27, "r²SCAN+rVV10": -1.56, "optB88-vdW": -1.17, "RPBE": -0.32}, {"member": "acac*, 4 in the cell, or 2.5 a nm² (acac is acetylacetonate, C5H7O2)", "note": "Its own record lists doubts.", "rev-vdW-DF2": -0.95, "r²SCAN+rVV10": -1.03, "optB88-vdW": -0.79, "RPBE": 0.22}, {"member": "CH2CHCH2*, 3 in the cell, or 2.9 a nm²", "note": "Its own record lists doubts.", "rev-vdW-DF2": -1.34, "r²SCAN+rVV10": -1.6, "optB88-vdW": -1.21, "RPBE": -0.23}, {"member": "PF3*, 3 in the cell, or 2.9 a nm²", "note": "Its own record lists doubts.", "rev-vdW-DF2": -1.24, "r²SCAN+rVV10": -1.5, "optB88-vdW": -1.15, "RPBE": -0.31}, {"member": "tmm*, 3 in the cell, or 2.9 a nm² (tmm is trimethylenemethane, C4H6)", "note": "Its own record lists doubts.", "rev-vdW-DF2": -0.9, "r²SCAN+rVV10": -1.14, "optB88-vdW": -0.75, "RPBE": 0.41}, {"member": "Me-amd*, 5 in the cell, or 3.1 a nm² (Me-amd is N,N'-dimethylacetamidinate, C4H9N2)", "note": "Its own record lists doubts.", "rev-vdW-DF2": -1.13, "r²SCAN+rVV10": -1.35, "optB88-vdW": -1.04, "RPBE": 0.07}, {"member": "C2H5*, 6 in the cell, or 5.9 a nm²", "note": "Its own record lists doubts.", "rev-vdW-DF2": -0.63, "r²SCAN+rVV10": -0.78, "optB88-vdW": -0.62, "RPBE": 0.43}, {"member": "CH3*, 6 in the cell, or 5.9 a nm²", "note": "Its own record lists doubts.", "rev-vdW-DF2": -1.03, "r²SCAN+rVV10": -1.15, "optB88-vdW": -1.1, "RPBE": -0.2}, {"member": "Cl*, 6 in the cell, or 5.9 a nm²", "note": "Its own record lists doubts.", "rev-vdW-DF2": -0.72, "r²SCAN+rVV10": -0.88, "optB88-vdW": -0.67, "RPBE": 0.2}, {"member": "CO*, 10 in the cell, or 9.8 a nm²", "note": "Its own record lists doubts.", "rev-vdW-DF2": -0.77, "r²SCAN+rVV10": -0.96, "optB88-vdW": -0.65, "RPBE": 0.47}, {"member": "F*, 12 in the cell, or 11.8 a nm²", "note": "Its own record lists doubts.", "rev-vdW-DF2": -0.1, "r²SCAN+rVV10": -0.09, "optB88-vdW": -0.05, "RPBE": 0.68}, {"member": "O*, 12 in the cell, or 11.8 a nm²", "note": "Its own record lists doubts.", "rev-vdW-DF2": 0.13, "r²SCAN+rVV10": -0.15, "optB88-vdW": 0.25, "RPBE": 1.09}], "agreement": {"margin": 0.05, "all methods but RPBE": {"on_each_member's_sign": {"agree": 21, "disagree": 1, "too_close_to_tell": 1}, "on_each_pair's_order": {"agree": 179, "disagree": 4, "too_close_to_tell": 70}}, "all methods": {"on_each_member's_sign": {"agree": 15, "disagree": 8}, "on_each_pair's_order": {"agree": 157, "disagree": 21, "too_close_to_tell": 75}}, "r²SCAN+rVV10 against rev-vdW-DF2": {"on_each_member's_sign": {"agree": 22, "disagree": 1}, "on_each_pair's_order": {"agree": 188, "disagree": 1, "too_close_to_tell": 64}, "mean_difference": -0.205, "mean_absolute_difference_as_percent_of_the_mean_size": 19.4, "mean_absolute_difference_in_changes_between_members_as_percent_of_their_mean_size": 17.7}, "optB88-vdW against rev-vdW-DF2": {"on_each_member's_sign": {"agree": 22, "disagree": 0, "too_close_to_tell": 1}, "on_each_pair's_order": {"agree": 193, "disagree": 2, "too_close_to_tell": 58}, "mean_difference": 0.0865, "mean_absolute_difference_as_percent_of_the_mean_size": 8.7, "mean_absolute_difference_in_changes_between_members_as_percent_of_their_mean_size": 13.8}, "RPBE against rev-vdW-DF2": {"on_each_member's_sign": {"agree": 16, "disagree": 7}, "on_each_pair's_order": {"agree": 175, "disagree": 11, "too_close_to_tell": 67}, "mean_difference": 0.971, "mean_absolute_difference_as_percent_of_the_mean_size": 91.7, "mean_absolute_difference_in_changes_between_members_as_percent_of_their_mean_size": 43.5}}}]}